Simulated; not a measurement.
{"formula": "Cs2NbCl6", "space_group": "Fm-3m", "property": "magnetic ordering temperature, exchange couplings and magnons", "method": {"name": "r²SCAN+rVV10 fit to collinear orders' energies, with a classical Monte Carlo", "program": "The DFT code and UppASD 6.0.2", "known_error": "On insulators in our tests, it came within a quarter of the measured ordering temperature for 8 of 17, and was mostly too high."}, "notes": ["These values belong to the calculated collinear order, which may well not be the real one, and another order would have others.", "The couplings are from the energies of collinear orders, with the relaxed crystal held. 8 runs were made, in cells of up to 36 atoms. The k-meshes have 16 to 36 points. The order's distortion, which is averaged out of the structure, is left out of these runs too. It lowers the calculated order, so the model can understate that order's stability and its ordering temperature.", "The Curie–Weiss temperature is much rougher than an ordering temperature, and can have the wrong sign where couplings compete.", "With the same couplings, quantum spins S would have mean-field and Curie–Weiss temperatures (S + 1)/S times as large as these classical ones.", "The remaining notes are on the crystal's structure and ground state.", "Without a U, the gap in r²SCAN+rVV10 of a compound with moments on an open d shell can be several times too narrow.", "r²SCAN+rVV10 can choose the wrong magnetic order, or give one to a crystal that really has none."], "caution": "Some of these results are doubtful; see the notes after them.", "values": {"curie_temperature_K": null}, "structure": {"cell": {"a": 10.224}, "sites": [["Cs", "8c", 0.25, 0.25, 0.25], ["Nb", "4a", 0, 0, 0], ["Cl", "24e", 0.2373, 0, 0]], "relaxed_in": "r²SCAN+rVV10", "starting_structure": "a calculated one, made by putting other elements into a structure from the Materials Project or the Crystallography Open Database and relaxing it with the learned potential PET-OMat"}, "ground_state": {"method": "r²SCAN+rVV10", "program": "dft", "energy_above_hull_meV_per_atom": 0, "magnetic_order": "ferromagnetic"}, "notes_on_the_results": {"notes": ["Those differ slightly, which adds to the error of any difference between the runs, and can by itself fail a check.", "The fit is too poor for any of the figures below to be given as a value. Such a misfit comes from couplings of more than two spins, from orbitals that are filled differently in different orders, or from longer couplings than could be fitted.", "They are fitted to E = −Σ J e·e over pairs of unit vectors, so a positive J favours parallel spins. There is 1 coupling, out to 7.2 Å, which takes in those of longer bonds. The fit misses the energies by 35 meV per spin, where those energies span 88 meV per spin. The spins are Nb 1.0 μB, by the orders' net moments.", "The chief couplings in meV, each with the first atom's number of such neighbours: Nb–Nb −1.73 (12 at 7.23 Å).", "All of one atom's couplings add up to: Nb −20.8 meV.", "Cooled in UppASD, the model ends in a spiral or canted state, 14 meV per spin below this order. In that state the Nb–Nb pairs at 7.23 Å that are parallel in this order have a mean cosine of −0.33. The gain is under twice what the fit misses its own energies by, so it doesn't show which state is really lower.", "In a classical Monte Carlo (UppASD) the cooled state orders at 9.2 K, against 27 K in mean field. That state isn't the collinear order that was calculated. In one direction its order has next to no stiffness, since its layers or chains are hardly coupled or since couplings cancel, and a lone layer or chain of such spins never quite orders. So the Monte Carlo's figure is only an estimate: the temperature at which the order spreads across the finite sample that was simulated, or across one of its layers. Whether and where the real crystal orders would depend on its anisotropy and on quantum fluctuations, which are left out. The Curie–Weiss temperature is −80 K for these classical spins.", "The remaining notes are on the crystal's structure and ground state.", "A distortion to a lower symmetry strains the crystal by up to 0.7% and shifts atoms by up to 0.02 Å, which is averaged out in the structure that is given."]}, "run_times": {"this_property": ["r²SCAN+rVV10 single point, 2 runs (18 atoms, 36 k-points, spin-polarised): 24 to 33 s each on 4 vCPUs (Intel Xeon).", "r²SCAN+rVV10 single point, 2 runs (36 atoms, 16 k-points, spin-polarised): 18 to 35 s each on 16 vCPUs (Intel Xeon).", "r²SCAN+rVV10 single point, 2 runs (18 atoms, 32 k-points, spin-polarised): 65 to 99 s each on 4 vCPUs (Intel Xeon).", "r²SCAN+rVV10 single point, 2 runs (36 atoms, 16 k-points, spin-polarised): 42 to 75 s each on 16 vCPUs (Intel Xeon).", "UppASD, classical Heisenberg Monte Carlo temperature scan with the model's ground state (1 spin and 6 couplings per cell, supercells of some thousands of spins): 28 s on 16 vCPUs (AMD EPYC).", "Together these used 68 vCPU-minutes."]}}